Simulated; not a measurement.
{"formula": "WCo8", "space_group": "I4/mmm", "property": "optical response and colour of a metal", "method": {"name": "r²SCAN", "program": "dft", "known_error": "In our tests on 21 metals, its reflectance near 633 nm missed the measured one by 4 percentage points in the median, but by 19 to 28 in copper, TiN and AuAl₂, and in an earlier test by 38 in VN."}, "notes": ["The spectrum is that of independent particles, without local fields or spin–orbit coupling. The free electrons' damping isn't calculated, but taken as 0.1 eV. The transitions between bands are smeared by 0.1 eV, and their lifetimes, which would smooth peaks and dips, are left out.", "A reflectance is a flat surface's at normal incidence, and the colour is that of its mirror reflection in daylight. They and ε are means over polarisations. The film is free-standing and has that mean ε, and the sunlight is AM1.5G. The sphere is far smaller than the wavelength, and a value for a range is a mean over photon energy. The dip is the lowest clear local minimum from 390 to 750 nm, and its place is only rough.", "These are the figures of the magnetic order that is given, and can change much with that order. The plasma energy and colour can be far off if the moments are false.", "The lowest plasmon is taken as the first energy at which ε₁ rises through zero with an ε₂ under 2, or under 5 if that zero is sharp. The strongest peak of energy loss can lie far higher. Over 8 eV ε₁ often grazes zero, so the plasmon can be many eV wide, and another zero could have counted. Its energy hasn't been tested against measurement.", "The remaining notes are on the crystal's structure and ground state.", "r²SCAN puts the magnetic metals Cr, Fe and Co too low in energy beside many of their compounds, so one that has been made can seem unstable, most of all where that element is among its competing phases.", "r²SCAN can give a metal moments that are too large, or that the real one lacks, and can choose the wrong order."], "structure": {"cell": {"a": 7.55, "c": 3.564}, "sites": [["W", "2a", 0, 0, 0], ["Co", "8h", 0.3292, 0.3292, 0], ["Co", "8i", 0.3384, 0, 0]], "relaxed_in": "r²SCAN", "starting_structure": "a calculated one from the Alexandria database"}, "values": {"unscreened_plasma_energy_of_free_electrons_eV": 4.22, "least_unscreened_plasma_energy_over_polarisations_eV": 3.69, "polarisation_of_plasmon_and_onset": "along c", "lowest_plasmon_eV": 12.92, "interband_onset_eV": null, "reflectance_percent": {"450 nm": 59, "550 nm": 61, "633 nm": 63, "650 nm": 62}, "permittivity_at_633_nm": {"ε1": -2.1, "ε2": 34}, "dip_in_reflectance": {"wavelength_nm": 480, "reflectance_percent": 59}, "interband_ε2": {"0.5 eV": 95, "0.75 eV": 52, "1 eV": 41, "1.25 eV": 39, "1.5 eV": 40, "2 eV": 34, "3 eV": 24, "5 eV": 6.4}, "plasmonic_quality_−ε1/ε2_at_633_nm": 0.06, "colour_CIELAB": {"L*": 83, "a*": 2, "b*": 2, "C*": 2}, "sunlight_absorbed_by_an_opaque_piece_percent": 35, "daylight_through_a_10_nm_film_percent": 15, "width_of_hyperbolic_range_eV": 0.0, "absorption_of_a_small_sphere_in_water_um2_per_um3": {"400 to 700 nm": 9.9, "700 to 1350 nm": 3.7}, "mean_interband_ε2_from_800_to_2500_nm": 49}, "ground_state": {"method": "r²SCAN", "program": "dft", "energy_above_hull_meV_per_atom": 148, "magnetic_order": "ferromagnetic"}, "notes_on_the_results": {"notes": ["The free electrons' plasma energy is 4.22 eV (3.7 across c and 5.1 along c). The plasmon is given for light polarised along c, where the crystal conducts best. That polarisation's ε₁ first rises through zero at 1.29 eV, but with an ε₂ of 37 that is too damped to count as a plasmon. The lowest zero that is sharp, or has little loss, is the plasmon at 12.92 eV.", "For light polarised along c, the ε₂ of the transitions between bands is already over 1 at 0.3 eV, the lowest energy that is looked at, so no onset is given. A clear window, in which it stays under 1 just above the plasmon, is looked for only where the plasmon lies under 5 eV.", "The absorption of a small sphere of it in water has no strong, clear peak between 0.5 and 5 eV, but rises to 75 μm² per μm³ by 5 eV. The sphere's plasmon needs ε₁ near −3.5 and a small ε₂.", "From 1.03 eV to 1.29 eV, ε₁ is negative for one polarisation and positive for another, and that is the widest of several such stretches. But to count as hyperbolic it has to be larger in size than ε₂ in both, and no such range is 0.05 eV wide. Within that stretch it comes nearest at 1.21 eV, where ε is 3.8 + 42i across c and −3.8 + 36i along c."]}, "run_times": {"this_property": ["r²SCAN single point with independent-particle optics (9 atoms, 1,029 k-points, 163 bands, k·p interpolation between the k-points, spin-polarised): 7.4 min on 4 vCPUs (Intel Xeon)."]}}